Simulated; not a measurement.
{"formula": "CaLa5Sn3", "space_group": "P6_3/mcm", "property": "electric field gradients and quadrupole couplings", "method": {"name": "r²SCAN", "program": "dft", "known_error": "In our tests on 74 crystals, none a known magnet or with a U, 83 quadrupole couplings lay typically 10% from the measured ones, but small ones can be far off, and in four salts with nearly degenerate d orbitals Fe's Mössbauer splittings were mostly 1.6 to 3 times too large."}, "notes": ["The gradients are for atoms at rest. Vzz is the tensor's principal value of largest size. A coupling is the size of eQVzz/h, for the isotope's tabulated quadrupole moment Q (Stone, IAEA, INDC(NDS)-0833, 2021). A site's number counts its element's sites in the structure's order.", "Spin–orbit coupling is left out, which can move the gradients at and beside Sn. In our tests it moved some heavy elements' by next to nothing, and Bi's in Bi₂Se₃ by over half.", "The gradients are those of the magnetic state, whose order, uneven filling of the orbitals or slight distortion can give a site a gradient or an asymmetry that the structure's symmetry forbids. Where it makes a site's atoms differ, the largest is given. An NQR line leaves out the hyperfine field of that order, which would split it.", "The remaining notes are on the crystal's structure and ground state.", "r²SCAN can give a metal moments that are too large, or that the real one lacks, and can choose the wrong order."], "caution": "Some of these results are doubtful; see the notes after them.", "structure": {"cell": {"a": 9.821, "c": 6.953}, "sites": [["Ca", "2b", 0, 0, 0], ["La", "4d", "1/3", "2/3", 0], ["La", "6g", 0.3331, 0, 0.25], ["Sn", "6g", 0.6679, 0, 0.25]], "relaxed_in": "r²SCAN", "starting_structure": "a calculated one from the Alexandria database"}, "values": {"sites": {"Ca": {"Vzz_1e21_V_per_m2": -0.18, "asymmetry": 0.0, "isotope": "43Ca", "quadrupole_coupling_size_MHz": 0.175, "highest_NQR_line_MHz": 0.037}, "La1": {"Vzz_1e21_V_per_m2": 7.95, "asymmetry": 0.0, "Vzz_axis": "along c (towards a neighbouring La)", "isotope": "139La", "quadrupole_coupling_size_MHz": 39.6, "highest_NQR_line_MHz": 8.49}, "La2": {"Vzz_1e21_V_per_m2": 4.43, "asymmetry": 0.03, "Vzz_axis": "at right angles to c (towards a neighbouring Sn)", "isotope": "139La", "quadrupole_coupling_size_MHz": 22.1, "highest_NQR_line_MHz": 4.73}, "Sn": {"Vzz_1e21_V_per_m2": -4.48, "asymmetry": 0.12}}}, "ground_state": {"method": "r²SCAN", "program": "dft", "energy_above_hull_meV_per_atom": 16, "magnetic_order": "ferromagnetic"}, "notes_on_the_results": {"notes": ["At Ca and Sn, a coarser mesh of k-points may change the gradient by up to a quarter, or by 0.04 × 10²¹ V/m² where it is small."]}, "run_times": {"this_property": ["r²SCAN single point with electric field gradients, 2 runs (18 atoms, spin-polarised): 43 s (175 k-points) and 1.7 min (441 k-points) on 16 vCPUs (AMD EPYC)."]}}